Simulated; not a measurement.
{"formula": "In2AlAs3", "space_group": "I-4m2", "property": "relaxed structure and formation energy", "method": {"name": "r²SCAN+rVV10", "program": "dft", "known_error": "On compounds with a large volume per atom in our tests, it missed measured formation enthalpies by 0.06 eV per atom and volumes by 1.7% on average. Its competing phases and elements may have used any of our builds. Put on one zero, their energies agreed within 0.13 meV per atom in nine of ten, but about one magnetic run in fifty ended in another state."}, "notes": ["A learned potential took the relaxation's first steps, and DFT finished it. No distortion of lower symmetry was looked for, except any that an order of spins or orbitals brings, so the crystal may be unstable against one.", "The hull is built from a list of measured and predicted phases of these elements, in the same method. Most of those were relaxed by a learned potential and then loosely by DFT, which in a few left the potential's cell as it was.", "A label such as As1 counts that element's sites, in the structure's order.", "The formation energy is relative to fcc In, fcc Al and grey As.", "Our list of phases has no other structure of this formula, so none was compared."], "caution": "Some of these results are doubtful; see the notes after them.", "values": {"formation_energy_eV_per_atom": -0.43, "energy_above_hull_meV_per_atom": 13, "cohesive_energy_eV_per_atom": 3.47, "band_gap_eV": 0.83, "gap_is_direct": true, "least_direct_gap_eV": 0.83, "density_g_per_cm3": 5.09, "volume_Å3_per_atom": 26.17, "magnetic_order": "none", "dimensions_of_bonding": 3, "is_polar": false, "nearest_neighbours_Å": {"Al–As": 2.48, "In–As": 2.61}, "neighbours": {"In": "4 As (2 at 2.61 and 2 at 2.62 Å) [InAs₄ tetrahedron]", "Al": "4 As at 2.48 Å [AlAs₄ tetrahedron, angles 107 to 115°]", "As1": "4 In at 2.61 Å", "As2": "2 Al at 2.48 Å and 2 In at 2.62 Å"}, "lowest_mixture_of_other_formulas": [{"formula": "InAlAs2", "space_group": "I-42d", "share_of_atoms": 0.667, "formation_energy_eV_per_atom": -0.484, "structure_is_from": "Alexandria"}, {"formula": "InAs", "space_group": "F-43m", "share_of_atoms": 0.333, "formation_energy_eV_per_atom": -0.36, "structure_is_from": "the Materials Project"}], "energy_above_that_mixture_meV_per_atom": 13}, "structure": {"cell": {"a": 4.196, "c": 17.837}, "sites": [["In", "4e", 0, 0, 0.3374], ["Al", "2a", 0, 0, 0], ["As", "2c", 0, 0.5, 0.25], ["As", "4f", 0, 0.5, 0.5742]], "relaxed_in": "r²SCAN+rVV10", "before_relaxation": {"source": "a calculated one, made by putting other elements into a structure from the Materials Project or the Crystallography Open Database and relaxing it with the learned potential PET-OMat", "space_group": "I-4m2", "cell": {"a": 4.274, "c": 18.094}, "sites": [["In", "4e", 0, 0, 0.3375], ["Al", "2a", 0, 0, 0], ["As", "2c", 0, 0.5, 0.25], ["As", "4f", 0, 0.5, 0.574]]}}, "notes_on_the_results": {"notes": ["Through its 4 As, In shares corners with 8 In (In–As–In 106 to 111°) and 4 Al. Through its 4 As, Al shares corners with 8 In and 4 Al (Al–As–Al 115°).", "No moments survive from a start with parallel spins.", "The band gap is direct, at Γ.", "At its size, the gap in r²SCAN+rVV10 is typically 20 to 40% too narrow, by our tests, and can be under half the real one."]}, "run_times": {"relaxation_and_ground_state": ["r²SCAN+rVV10 single point, 2 runs (6 atoms): 7 s (64 k-points, spin-polarised) and 8 s (243 k-points) on 4 vCPUs (AMD EPYC).", "r²SCAN+rVV10 relaxation (6 atoms, 147 k-points, 5 steps): 12 s on 4 vCPUs (AMD EPYC).", "r²SCAN+rVV10 single point with band energies, 2 runs (6 atoms, 144 k-points): 12 s (bands at 3 k-points) and 15 s (bands at 87 k-points) on 4 vCPUs.", "Together these used 3.6 vCPU-minutes."]}}